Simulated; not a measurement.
{"formula": "V3Ir", "space_group": "Pm-3n", "property": "sound speeds, the Debye temperature, and rough estimates of the thermal conductivity", "method": {"name": "Christoffel's equation for sound, starting from the crystal as relaxed in MS2", "program": "VASP 6.6.1", "run_in": "MS2", "by_quantity": ["Debye temperature, longitudinal speed of sound, transverse speed of sound: MS2, from the elastic constants"], "in_general": "The elastic constants, from strained cells in the ground state's own method, give the speeds and the Debye temperature. Cahill's model gives the conductivity of a glass, and Slack's formula a rough one for the crystal, with no scattering calculated and the anharmonicity guessed from Poisson's ratio. In our test on 51 measured crystals, with r²SCAN's elastic constants, Slack's was typically off by a factor of 2.6, either way. The ground state's own program gives the stresses. Our own scripts fit the elastic constants to them, and apply the published formulas."}, "values": {"longitudinal_sound_speed_of_a_polycrystal_in_km/s": 6.43, "shear_sound_speed_of_a_polycrystal_in_km/s": 3.57, "Debye_mean_of_the_sound_speeds_in_km/s": 3.95, "highest_sound_speed_in_any_direction_in_km/s": 6.93, "lowest_sound_speed_in_any_direction_in_km/s": 3.2, "acoustic_impedance_of_a_polycrystal_in_MRayl": 69.2, "Debye_temperature_from_the_elastic_constants_in_K": 496, "least_lattice_thermal_conductivity_at_300_K_by_Cahill's_model_in_W/(m_K)": 1.13, "lattice_thermal_conductivity_at_300_K_by_Slack's_formula_in_W/(m_K)": null}, "structure": {"cell": {"a": 4.741}, "sites": [["V", "6c", 0.25, 0, 0.5], ["Ir", "2a", 0, 0, 0]], "relaxed_in": "MS2", "starting_structure": "a measured one from the Crystallography Open Database"}, "notes_on_the_results": {"notes": ["Sound, from the elastic constants by VASP's MS2: in a polycrystal 6.43 km/s lengthwise and 3.57 in shear, from a bulk modulus of 262 GPa, a shear modulus of 137 GPa and a density of 10.76 g/cm³. Its acoustic impedance is 69.2 MRayl.", "The three waves' speeds in km/s are 6.93, 3.20 and 3.20 along a. Over all directions they range from 3.20 to 6.93.", "Debye temperature: 496 K, from a mean speed of 3.95 km/s, which is over the single crystal's directions and weights the slowest waves most.", "Cahill's model gives 1.13 W/(m K) at 300 K for the conductivity that its lattice would have as a glass, which is roughly the least that it could have.", "In MS2 it is a metal, whose electrons carry and scatter heat, so Slack's estimate is left out."]}, "run_times": {"this_calculation": ["The learned potential PET-OMat, finite-difference Hessian to precondition DFT's relaxation, 2 runs (8 atoms): 13 s each on 4 vCPUs (AMD EPYC).", "VASP, MS2 relaxation in a fixed cell for the elastic constants, 2 runs (8 atoms, 14×14×14 k-mesh, 3 steps): 25 to 29 min each on 32 vCPUs (AMD EPYC).", "Together these used 29 vCPU-hours."]}}